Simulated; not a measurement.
{"formula": "La3CuAu", "space_group": "Cmcm", "property": "Bader charges", "method": {"name": "r²SCAN, with Bader's analysis of the density", "program": "our DFT code", "known_error": "In our tests on over 100 crystals, our DFT code's and VASP's mean charges of an element differed by 0.01 e in the median, and by about 0.3 e at most, in perchlorates, where our DFT code's match a calculation with all the electrons."}, "notes": ["Sites are numbered by element in the order of the structure's list, and are given only where an element's atoms differ by 0.05 e or more.", "A Bader charge is not an oxidation state: in a salt it's usually smaller, and in an alloy it also counts how the atoms share the space.", "Our own script averages the atoms' charges, and gives any maximum of the density on a bond between two like atoms of a non-metal or metalloid to those atoms.", "Electrons between the atoms, as in an electride, count as an atom's unless the density has a maximum there.", "The values leave out spin–orbit coupling.", "The remaining notes are on the crystal's structure and ground state.", "r²SCAN can give a metal moments that are too large, or that the real one lacks, and can choose the wrong order."], "structure": {"cell": {"a": 5.309, "b": 20.107, "c": 5.318}, "sites": [["La", "4c", 0, 0.0692, 0.25], ["La", "4c", 0, 0.2492, 0.25], ["La", "4c", 0, 0.4288, 0.25], ["Cu", "4c", 0, 0.8467, 0.25], ["Au", "4c", 0, 0.6583, 0.25]], "relaxed_in": "r²SCAN", "starting_structure": "a calculated one from the Alexandria database"}, "values": {"mean_charges_e": {"La": 0.99, "Cu": -1.21, "Au": -1.76}, "charges_of_unlike_sites_e": {"La1": 0.78, "La2": 1.38, "La3": 0.8}, "mean_basin_volumes_Å3": {"La": 27.7, "Cu": 26.0, "Au": 32.7}}, "ground_state": {"method": "r²SCAN", "program": "our DFT code", "energy_above_hull_meV_per_atom": 64, "magnetic_order": "antiferromagnetic"}, "run_times": {"this_property": ["Our DFT code, r²SCAN single point with Bader charges (20 atoms, 160 k-points, spin-polarised): 1.8 min on 16 vCPUs (AMD EPYC)."]}}